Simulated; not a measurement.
{"formula": "LaSeF", "space_group": "Pnma", "property": "Bader charges", "method": {"name": "r²SCAN+rVV10, with Bader's analysis of the density", "program": "our DFT code", "known_error": "In our tests on over 100 crystals, our DFT code's and VASP's mean charges of an element differed by 0.01 e in the median, and by about 0.3 e at most, in perchlorates, where our DFT code's match a calculation with all the electrons."}, "notes": ["A Bader charge is not an oxidation state: in a salt it's usually smaller, and in an alloy it also counts how the atoms share the space.", "Our own script averages the atoms' charges, and gives any maximum of the density on a bond between two like atoms of a non-metal or metalloid to those atoms.", "The remaining notes are on the crystal's structure and ground state.", "The gap in r²SCAN+rVV10 is typically 20 to 30% too narrow, by our tests."], "caution": "The crystal's structure or ground state is in some doubt; see the notes after the results.", "structure": {"cell": {"a": 10.549, "b": 4.332, "c": 6.597}, "sites": [["La", "4c", 0.087, 0.25, 0.2321], ["Se", "4c", 0.3419, 0.25, 0.0385], ["F", "4c", 0.4538, 0.25, 0.5762]], "relaxed_in": "r²SCAN+rVV10", "starting_structure": "a guess, made by putting other elements into another crystal's structure, and relaxing or resizing it with learned potentials"}, "values": {"mean_charges_e": {"La": 2.08, "Se": -1.27, "F": -0.81}, "mean_basin_volumes_Å3": {"La": 20.6, "Se": 39.9, "F": 14.8}}, "ground_state": {"method": "r²SCAN+rVV10", "program": "our DFT code", "energy_above_hull_meV_per_atom": 104, "magnetic_order": "none"}, "notes_on_the_results": {"notes": ["The remaining notes are on the crystal's structure and ground state.", "The crystal lies 104 meV per atom above another structure of this formula, one from the Materials Project in space group P6_3/mmc."]}, "run_times": {"this_property": ["Our DFT code, r²SCAN+rVV10 single point with Bader charges (12 atoms, 126 k-points): 34 s on 4 vCPUs (Intel Xeon)."]}}